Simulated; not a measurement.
{"formula": "CaLaAgFeO6", "space_group": "Pc", "property": "relaxed structure and formation energy", "method": {"name": "r²SCAN+U (U = 2.5 eV on Fe)", "program": "dft", "known_error": "On oxides and halides with a U in our tests, it missed measured formation enthalpies by 0.03 eV per atom and volumes by 1% on average. Its competing phases and elements may have used any of our builds. Put on one zero, their energies agreed within 0.13 meV per atom in nine of ten, but about one magnetic run in fifty ended in another state."}, "notes": ["A learned potential took the relaxation's first steps, and DFT finished it. No distortion of lower symmetry was looked for, except any that an order of spins or orbitals brings, so the crystal may be unstable against one.", "The hull is built from a list of measured and predicted phases of these elements, in the same method. Most of those were relaxed by a learned potential and then loosely by DFT, which in a few left the potential's cell as it was.", "The energies of the metals with a U, and of O₂, F₂ and Cl₂, each have a shift that is fitted to measured formation enthalpies.", "A label such as O1 counts that element's sites, in the structure's order.", "Our list of phases has no other structure of this formula, so none was compared.", "Its gap is called direct or indirect in the zone of the magnetic cell, which is twice as large as the crystal's primitive cell and folds its bands.", "In our tests on oxides, the gap in r²SCAN with a U missed measured ones by 0.5 eV on average, and was about as often too wide as too narrow.", "r²SCAN+U can choose the wrong magnetic order, or give one to a crystal that really has none."], "caution": "Some of these results are doubtful; see the notes after them.", "values": {"formation_energy_eV_per_atom": -2.1, "energy_above_hull_meV_per_atom": 81, "band_gap_eV": 0.7, "gap_is_direct": false, "least_direct_gap_eV": 0.72, "density_g_per_cm3": 5.69, "volume_Å3_per_atom": 12.8, "magnetic_order": "antiferromagnetic", "kind_of_order_is_decided_in_this_method": true, "net_moment_μB_per_formula_unit": 0.0, "dimensions_of_bonding": 3, "is_polar": true, "nearest_neighbours_Å": {"Fe–O": 1.79, "Ag–O": 2.0, "Ca–O": 2.31, "La–O": 2.44}, "neighbours": {"Ag": "6 O (4 at 2.00 to 2.06 and 2 at 2.45 to 2.73 Å) [AgO₆ octahedron, uneven bonds, angles 81 to 100°]", "Ca": "8 O at 2.31 to 2.69 Å", "La": "8 O at 2.44 to 2.62 Å [1 more O at 3.33 Å]", "Fe": "6 O (5 at 1.79 to 1.98 and 1 at 2.71 Å) [FeO₅ square pyramid]", "O1 and O6": "1 Fe at 1.91 to 1.92 Å, 1 Ag at 2.02 to 2.03 Å (Fe–O–Ag 135 to 147°), 1 Ca at 2.31 to 2.41 Å and 1 La at 2.44 to 2.49 Å", "O2": "1 Fe at 1.81 Å, 1 Ca at 2.39 Å, 2 La at 2.57 and 2.62 Å and 1 Ag at 2.73 Å", "O3": "1 Fe at 1.98 Å, 1 Ag at 2.06 Å (Fe–O–Ag 144°), 1 La at 2.50 Å and 2 Ca at 2.61 and 2.63 Å", "O4": "1 Ag at 2.00 Å, 1 Ca at 2.38 Å, 2 La at 2.60 and 2.61 Å and 1 Fe at 2.71 Å", "O5": "1 Fe at 1.79 Å, 1 Ag at 2.45 Å, 1 La at 2.46 Å and 2 Ca at 2.53 and 2.69 Å"}, "shortest_distances_of_other_pairs_Å": {"Ca–Fe": 3.07, "Ag–Ca": 3.11, "Ag–La": 3.24, "La–Fe": 3.31, "Ag–Fe": 3.64, "Ca–La": 3.88}, "lowest_mixture_of_other_formulas": [{"formula": "LaFeO3", "space_group": "Pnma", "share_of_atoms": 0.5, "formation_energy_eV_per_atom": -2.848, "structure_is_from": "the Materials Project"}, {"formula": "CaAg2O4", "space_group": "I4_1/a", "share_of_atoms": 0.35, "formation_energy_eV_per_atom": -1.197, "structure_is_from": "the Materials Project"}, {"formula": "CaO2", "space_group": "C2/c", "share_of_atoms": 0.15, "formation_energy_eV_per_atom": -2.259, "structure_is_from": "OQMD"}], "energy_above_that_mixture_meV_per_atom": 81}, "structure": {"cell": {"a": 5.464, "b": 6.32, "c": 9.295, "beta": 127.08}, "sites": [["Ag", "2a", 0, 0.2298, 0], ["Ca", "2a", 0.2656, 0.1642, 0.7504], ["La", "2a", 0.7301, 0.3484, 0.2519], ["Fe", "2a", 0.4927, 0.2127, 0.5092], ["O", "2a", 0.1526, 0.2025, 0.2601], ["O", "2a", 0.2756, 0.389, 0.5472], ["O", "2a", 0.37, 0.0582, 0.0564], ["O", "2a", 0.6566, 0.4113, 0.9512], ["O", "2a", 0.7353, 0.1038, 0.459], ["O", "2a", 0.8583, 0.276, 0.7453]], "relaxed_in": "r²SCAN+U (U = 2.5 eV on Fe)", "before_relaxation": {"source": "a calculated one from the Materials Project", "space_group": "Pc", "cell": {"a": 5.628, "b": 5.799, "c": 9.57, "beta": 125.5}, "sites": [["Ag", "2a", 0, 0.2492, 0], ["Ca", "2a", 0.2679, 0.1909, 0.7521], ["La", "2a", 0.7353, 0.3024, 0.2496], ["Fe", "2a", 0.5005, 0.2477, 0.5012], ["O", "2a", 0.1594, 0.2103, 0.2549], ["O", "2a", 0.2629, 0.4392, 0.5512], ["O", "2a", 0.3622, 0.0299, 0.0519], ["O", "2a", 0.6324, 0.4678, 0.9479], ["O", "2a", 0.7331, 0.0556, 0.4512], ["O", "2a", 0.8501, 0.2843, 0.7462]]}}, "notes_on_the_results": {"notes": ["Through its 6 O, Ag shares faces with 1 Ca and 1 La, edges with 2 Ca and 2 La, and corners with 1 Ca, 1 La and 6 Fe. Through its 8 O, Ca shares faces with 1 Ag and 1 Fe, edges with 2 Ag, 4 La and 2 Fe, and corners with 1 Ag, 4 Ca, 2 La and 1 Fe. Through its 8 O, La shares faces with 1 Ag and 1 Fe, edges with 2 Ag, 4 Ca and 2 Fe, and corners with 1 Ag, 2 Ca, 4 La and 1 Fe. Through its 6 O, Fe shares faces with 1 Ca and 1 La, edges with 2 Ca and 2 La, and corners with 6 Ag, 1 Ca and 1 La.", "The formation energy is relative to fcc Ag, fcc Ca, double hcp La, Fe's fitted energy and O₂'s fitted energy.", "Occupations of the d shells' natural orbitals, out of 1 for each spin, with U = 2.5 eV on Fe: Fe, majority 1.00, 0.99 × 2, 0.97, 0.70 and minority 0.39, 0.26, 0.24, 0.19, 0.14.", "The electrons with a U may settle in several states, and this is the lowest that a search found in this cell."]}, "run_times": {"relaxation_and_ground_state": ["The learned potential PET-OMat, first guess at the structure, which DFT may not use (20 atoms): 10 s on 4 vCPUs (AMD EPYC).", "r²SCAN+U single point, 8 runs (20 atoms): from 29 s (48 k-points, light settings) to 43 s (48 k-points, spin-polarised, light settings) on 4 vCPUs (AMD EPYC), summing to 4.7 min.", "r²SCAN+U single point, 25 runs (spin-polarised): from 13 s (20 atoms, 72 k-points, light settings) to 53 s (40 atoms, 36 k-points, light settings) on 16 vCPUs (AMD EPYC), summing to 12 min.", "r²SCAN+U search for the lowest filling of the orbitals, 2 runs (spin-polarised, light settings): 40 s (40 atoms, 9 k-points) and 48 s (20 atoms, 12 k-points) on 4 vCPUs (AMD EPYC).", "r²SCAN+U relaxation, 2 runs (20 atoms, spin-polarised): 30 s (72 k-points, 2 steps) and 1.7 min (160 k-points, 10 steps) on 16 vCPUs (AMD EPYC).", "r²SCAN+U single point with band energies, 3 runs (40 atoms, 72 k-points, spin-polarised): from 69 s (bands at 17 k-points) to 3.0 min (bands at 97 k-points) on 16 vCPUs (AMD EPYC), summing to 5.5 min.", "Together these used 5.7 vCPU-hours."]}}